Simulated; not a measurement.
{"series": "AlH(CH3)2* + RuCl4* → AlH(CH3)2Cl* + RuCl3*, on the clean faces of conductors", "what_changes": "the face", "about": "These values are gathered from the members' own records, and the series may have further members that aren't given here. A pair of members is compared in the methods that have both. The methods disagree on it if two put it in opposite orders, each by more than any stated margin, and it's otherwise too close to tell if one is within that margin. Signs are counted likewise. A percentage is null where the mean size is within the margin. Agreement between methods doesn't show that they're right.", "quantities": [{"quantity": "the reaction's energy, in eV", "methods_and_checks": ["Plane-wave PAW DFT. rev-vdW-DF2 made the structures and vibrations, from starts that learned potentials proposed, and r²SCAN+rVV10, optB88-vdW and RPBE are single points on those structures. optB88-vdW is close kin to rev-vdW-DF2, so their agreement shows little, and RPBE has no dispersion, so it binds large fragments too weakly. A star marks what is adsorbed. Each fragment is alone in its cell on a clean face, where a film that grows is crowded and rough. Energies are electronic, with no zero-point energy unless they say so. Against 9 binding energies of H, O and small molecules on Ru, Rh and Ir, derived from measurements, the mean absolute error was 0.33 eV (29% of the mean size) in rev-vdW-DF2, 0.49 (43%) in r²SCAN+rVV10, 0.33 (29%) in optB88-vdW and 0.29 (25%) in RPBE. In rev-vdW-DF2, all of them were too strong. RPBE's error is mostly that of NH₃ and two alkanes, which it binds too weakly or not at all. In rev-vdW-DF2, 7 differences between them of over 0.2 eV (0.61 on average) were 25% off, and 100% had the right sign. So rev-vdW-DF2 missed our pass mark (0.2 eV and 25%, with differences under 50% off and 85% right in sign). Trends between faces are barely tested. No measured case had a halogen, a precursor or a large ligand, or was on Mo or a compound. In all 26 whole reactions that were checked against tabulated enthalpies (of metal halides, carbonyls and RuO₄), all four methods put the way from the gaseous precursor to the film too far uphill, by a mean 1.6 to 1.9 eV a molecule (47% to 57% of the mean size). Their spread doesn't show this error, and how it's shared among the steps is unknown."], "members": [{"member": "RuAl(100)", "note": "RuCl3* is 0.34 eV higher in rev-vdW-DF2 in the lowest pose found with no bond past the usual limit.", "rev-vdW-DF2": -0.24, "r²SCAN+rVV10": -0.05, "optB88-vdW": -0.26, "RPBE": -0.29}, {"member": "RuAl(110)", "rev-vdW-DF2": 0.82, "r²SCAN+rVV10": 0.82, "optB88-vdW": 0.87, "RPBE": 1.02}], "agreement": {"margin": 0.05, "all methods but RPBE": {"on_each_member's_sign": {"agree": 1, "disagree": 0, "too_close_to_tell": 1}, "on_each_pair's_order": {"agree": 1, "disagree": 0}}, "all methods": {"on_each_member's_sign": {"agree": 1, "disagree": 0, "too_close_to_tell": 1}, "on_each_pair's_order": {"agree": 1, "disagree": 0}}, "r²SCAN+rVV10 against rev-vdW-DF2": {"on_each_member's_sign": {"agree": 1, "disagree": 0, "too_close_to_tell": 1}, "on_each_pair's_order": {"agree": 1, "disagree": 0}, "mean_difference": 0.095, "mean_absolute_difference_as_percent_of_the_mean_size": 17.9, "mean_absolute_difference_in_changes_between_members_as_percent_of_their_mean_size": 17.9}, "optB88-vdW against rev-vdW-DF2": {"on_each_member's_sign": {"agree": 2, "disagree": 0}, "on_each_pair's_order": {"agree": 1, "disagree": 0}, "mean_difference": 0.015, "mean_absolute_difference_as_percent_of_the_mean_size": 6.6, "mean_absolute_difference_in_changes_between_members_as_percent_of_their_mean_size": 6.6}, "RPBE against rev-vdW-DF2": {"on_each_member's_sign": {"agree": 2, "disagree": 0}, "on_each_pair's_order": {"agree": 1, "disagree": 0}, "mean_difference": 0.075, "mean_absolute_difference_as_percent_of_the_mean_size": 23.6, "mean_absolute_difference_in_changes_between_members_as_percent_of_their_mean_size": 23.6}}}, {"quantity": "the barrier, as the rise from the reactants to the highest of them, the top and the products, in eV", "methods_and_checks": ["Plane-wave PAW DFT. rev-vdW-DF2 made the structures and vibrations, from starts that learned potentials proposed, and r²SCAN+rVV10, optB88-vdW and RPBE are single points on those structures. optB88-vdW is close kin to rev-vdW-DF2, so their agreement shows little, and RPBE has no dispersion, so it binds large fragments too weakly. A star marks what is adsorbed. Each fragment is alone in its cell on a clean face, where a film that grows is crowded and rough. Energies are electronic, with no zero-point energy unless they say so. Against 15 barriers of small molecules on Ru, Rh, Ir and NiAl, derived from measurements (three are those of functionals that match molecular beams, one of them RPBE), the mean absolute error was 0.41 eV (46% of the mean size) in rev-vdW-DF2, 0.50 (55%) in r²SCAN+rVV10, 0.35 (39%) in optB88-vdW and 0.16 (18%) in RPBE. On average rev-vdW-DF2 put the 7 from the gas 0.56 eV (77%) too low, the 5 splittings on the surface 0.29 eV (31%) too low and the 3 recombinations 0.28 eV (22%) too high. In rev-vdW-DF2, 29 differences between them of over 0.2 eV (0.87 on average) were 58% off, and 86% had the right sign. So rev-vdW-DF2 missed our pass mark (0.2 eV and 25%, with differences under 50% off and 85% right in sign). RPBE met it. Trends between faces are barely tested. No measured case had a halogen, a precursor or a large ligand, or was on Mo or a silicide. In all 26 whole reactions that were checked against tabulated enthalpies (of metal halides, carbonyls and RuO₄), all four methods put the way from the gaseous precursor to the film too far uphill, by a mean 1.6 to 1.9 eV a molecule (47% to 57% of the mean size). Their spread doesn't show this error, and how it's shared among the steps is unknown."], "members": [{"member": "RuAl(100)", "note": "RuCl3* is 0.34 eV higher in rev-vdW-DF2 in the lowest pose found with no bond past the usual limit.", "rev-vdW-DF2": 0.54, "r²SCAN+rVV10": 0.51, "optB88-vdW": 0.46, "RPBE": 0.71}, {"member": "RuAl(110)", "rev-vdW-DF2": 0.87, "r²SCAN+rVV10": 0.92, "optB88-vdW": 0.87, "RPBE": 1.3}], "agreement": {"margin": 0.05, "all methods but RPBE": {"on_each_member's_sign": {"agree": 2, "disagree": 0}, "on_each_pair's_order": {"agree": 1, "disagree": 0}}, "all methods": {"on_each_member's_sign": {"agree": 2, "disagree": 0}, "on_each_pair's_order": {"agree": 1, "disagree": 0}}, "r²SCAN+rVV10 against rev-vdW-DF2": {"on_each_member's_sign": {"agree": 2, "disagree": 0}, "on_each_pair's_order": {"agree": 1, "disagree": 0}, "mean_difference": 0.01, "mean_absolute_difference_as_percent_of_the_mean_size": 5.7, "mean_absolute_difference_in_changes_between_members_as_percent_of_their_mean_size": 24.2}, "optB88-vdW against rev-vdW-DF2": {"on_each_member's_sign": {"agree": 2, "disagree": 0}, "on_each_pair's_order": {"agree": 1, "disagree": 0}, "mean_difference": -0.04, "mean_absolute_difference_as_percent_of_the_mean_size": 5.7, "mean_absolute_difference_in_changes_between_members_as_percent_of_their_mean_size": 24.2}, "RPBE against rev-vdW-DF2": {"on_each_member's_sign": {"agree": 2, "disagree": 0}, "on_each_pair's_order": {"agree": 1, "disagree": 0}, "mean_difference": 0.3, "mean_absolute_difference_as_percent_of_the_mean_size": 42.6, "mean_absolute_difference_in_changes_between_members_as_percent_of_their_mean_size": 78.8}}}]}